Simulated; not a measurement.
{"series": "Decomposition of MH3Cp2 in the gas", "what_changes": "the metal M", "about": "These values are gathered from the members' own records, and the series may have further members that aren't given here. A pair of members is compared in the methods that have both. The methods disagree on it if two put it in opposite orders, each by more than any stated margin, and it's otherwise too close to tell if one is within that margin. Signs are counted likewise. A percentage is null where the mean size is within the margin. Agreement between methods doesn't show that they're right.", "quantities": [{"quantity": "log10 of the forward rate per second of the first step of decomposition, or of a ceiling on it, at 300 °C", "methods_and_checks": ["Single points in Gaussian bases in the DFT code, on PBE0-D3(BJ) structures, for the single steps that a search with the learned potential OrbMol-v2 found likeliest. Saddles have transition-state theory's rates, and bonds that break without one a ceiling, from rejoining at every collision. The rates are for 10 Pa of the vapour in 100 Pa of N2, and are forward ones alone, so less is lost where the products rejoin. Surfaces, chains and routes of several steps aren't counted, and can be far faster. Against 5 measured rates of silanes' and aluminium alkyls' eliminations at high pressure, the rates were off by a mean factor of 18.1 in ωB97M-V, 19.8 in PBE0-D3(BJ) and 86.0 in r²SCAN-D4. As free-energy barriers, in ωB97M-V, 8 differences between them of over 0.2 eV (0.68 on average) were 29% off, and 100% had the right sign. So ωB97M-V missed our pass mark (tenfold, with differences under 50% off and 85% right in sign). No transition metal's rate was checked, nor the slowing at low pressure."], "members": [{"member": "NbH3Cp2", "note": "In ωB97M-V at 300 °C the fastest is NbH3Cp2 → NbHCp2 + H2, which has only a ceiling. It's for single molecules, with no oligomer counted. Its own record has doubts.", "ωB97M-V": 6.6, "PBE0-D3(BJ)": 6.5, "r²SCAN-D4": 6.5, "ωB97M(2)": 6.4, "CCSD(T)": 6.4}, {"member": "TaH3Cp2", "note": "In ωB97M-V at 300 °C the fastest is TaH3Cp2 → TaHCp2 + H2, which has only a ceiling. It's for single molecules, with no oligomer counted. Its own record has doubts.", "ωB97M-V": 5.8, "PBE0-D3(BJ)": 5.7, "r²SCAN-D4": 5.7, "ωB97M(2)": 5.0, "CCSD(T)": 5.6}], "agreement": {"margin": 0.5, "all methods": {"on_each_member's_sign": {"agree": 2, "disagree": 0}, "on_each_pair's_order": {"agree": 1, "disagree": 0}}, "PBE0-D3(BJ) against ωB97M-V": {"on_each_member's_sign": {"agree": 2, "disagree": 0}, "on_each_pair's_order": {"agree": 1, "disagree": 0}, "mean_difference": -0.1, "mean_absolute_difference_as_percent_of_the_mean_size": 1.6, "mean_absolute_difference_in_changes_between_members_as_percent_of_their_mean_size": 0.0}, "r²SCAN-D4 against ωB97M-V": {"on_each_member's_sign": {"agree": 2, "disagree": 0}, "on_each_pair's_order": {"agree": 1, "disagree": 0}, "mean_difference": -0.1, "mean_absolute_difference_as_percent_of_the_mean_size": 1.6, "mean_absolute_difference_in_changes_between_members_as_percent_of_their_mean_size": 0.0}, "ωB97M(2) against ωB97M-V": {"on_each_member's_sign": {"agree": 2, "disagree": 0}, "on_each_pair's_order": {"agree": 1, "disagree": 0}, "mean_difference": -0.5, "mean_absolute_difference_as_percent_of_the_mean_size": 8.1, "mean_absolute_difference_in_changes_between_members_as_percent_of_their_mean_size": 75.0}, "CCSD(T) against ωB97M-V": {"on_each_member's_sign": {"agree": 2, "disagree": 0}, "on_each_pair's_order": {"agree": 1, "disagree": 0}, "mean_difference": -0.2, "mean_absolute_difference_as_percent_of_the_mean_size": 3.2, "mean_absolute_difference_in_changes_between_members_as_percent_of_their_mean_size": 0.0}}}]}